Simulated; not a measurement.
{"formula": "SrMg4Sn2", "space_group": "P4_2/mnm", "property": "dilute substitutional solute", "of": {"solute": "Cu"}, "method": {"name": "r²SCAN supercell, relaxed in a fixed cell and corrected for its strain", "program": "dft", "known_error": "In pure non-magnetic metals, plain r²SCAN missed 22 measured heats of solution by 0.13 eV on average and up to 0.5, 32 changes of volume by 0.6 Å³ and up to 3.8, with transition metals' the worst, and 18 bindings with a vacancy by 0.07 eV and up to 0.2, and all three heats at saturation were 0.3 to 0.7 eV too high; no compound was checked."}, "notes": ["One atom of Cu took the place of one of Mg or Sn or Sr in a supercell of 56 atoms that repeats every 12.6 Å, and the atoms were relaxed in the fixed cell. Each of three unlike sites was calculated.", "The values leave out spin–orbit coupling."], "caution": "Some of these results are doubtful; see the notes after them.", "values": {"replaces": "Mg", "heat_of_solution_from_its_element_eV": 0.66, "chemical_potential_of_the_replaced_atom_for_that_heat_from_its_element_eV": 0.0, "heat_of_solution_at_saturation_eV": 0.95, "change_of_volume_Å3_per_solute_atom": -14.5}, "structure": {"cell": {"a": 8.939, "c": 4.61}, "sites": [["Sr", "2a", 0, 0, 0], ["Mg", "8i", 0.1566, 0.5888, 0], ["Sn", "4f", 0.2862, 0.2862, 0]], "relaxed_in": "r²SCAN", "starting_structure": "a calculated one from the Alexandria database"}, "ground_state": {"method": "r²SCAN", "program": "dft", "energy_above_hull_meV_per_atom": 17, "magnetic_order": "none"}, "notes_on_the_results": {"notes": ["Its heat of solution on Mg is 0.66 eV, counted from fcc Cu (space group Fm-3m). That is for the growth of the host that favours the solute most, with a chemical potential, counted from the element at 0 K, of 0.00 eV for Mg, in equilibrium with elemental Mg. The heat would be 0.75 eV on Sn and 2.10 eV on Sr, in the growth that favours each. At saturation the heat on Mg is 0.95 eV, with chemical potentials, counted from the elements at 0 K, of −0.28 eV for Cu and 0.00 eV for Mg, in equilibrium with elemental Mg and solid Mg₂Cu from the Materials Project. The higher the heat at saturation, the less dissolves.", "With the Cu on Mg, relaxing moves the nearest atoms: 3 Sn by 0.11 Å inwards on average; 6 Mg by 0.04 to 0.16 Å inwards. The Cu ends 0.17 Å off the site, and as nearest neighbours has 3 Sn at 2.77 to 2.91 Å and 6 Mg at 2.97 to 3.23 Å. By the cell's stress and the host's bulk modulus, each atom of Cu would shrink the crystal by 14.5 Å³, or 55% of a mean atom's volume. For the fixed cell's strain, 0.01 eV has been taken off its energy there. The Cu has next to no moment.", "On Sn the Cu would change the volume by −12.5 Å³, and has 6 Mg at 2.73 to 2.76 Å. On Sr it would change the volume by −3.6 Å³, ends 1.83 Å off the site, and has 2 Sn at 2.68 Å, 1 Sr at 2.95 Å and 4 Mg at 3.10 Å.", "No site between the atoms was calculated. Each cell was relaxed again after the Cu had been pushed 0.3 Å off its place, so that no symmetry could hold it. That lowered the cell's energy by 1.16 eV for the lone Cu on Sr, and the results above are for that form. A lower form may still have been missed. Zero-point motion and the entropy of vibrations are left out."]}, "run_times": {"this_property": ["Choice of a supercell: 2 s on 16 vCPUs (AMD EPYC).", "r²SCAN single point (14 atoms, 500 k-points): 34 s on 4 vCPUs (AMD EPYC 9R45).", "r²SCAN single point, 10 runs: from 25 s (14 atoms, 500 k-points) to 3.9 min (56 atoms, 5×5×5 k-mesh) on 16 vCPUs (Intel Xeon), summing to 23 min.", "r²SCAN relaxation in a fixed cell, 10 runs (56 atoms, 16 k-points): from 31 s (4 steps) to 5.7 min (15 steps) on 16 vCPUs, summing to 18 min.", "Together these used 11 vCPU-hours.", "Its runs, timed or not, include those on the perfect crystal, but not any shared ones behind its elements' energies and its competing phases."]}}